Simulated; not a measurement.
{"formula": "Cs2NaCoCl6", "space_group": "Immm", "property": "barrier to an ion's migration", "of": {"ion": "Na", "charge": 1, "mechanism": "interstitial", "path": "the easiest"}, "method": {"name": "r²SCAN+U+rVV10 (U = 2.3 eV on Co) in a supercell, on paths from nudged elastic bands in the learned potential PET-OMat", "program": "The DFT code, with UPET 0.3.1 and ASE 3.30 for the paths", "known_error": "For insulators' own interstitials we have compared only four barriers with measurements, and plain r²SCAN was 0.2 to 0.4 eV too low for F in three fluorites, and 0.06 for Ag in AgBr; none of those tests was on a magnet."}, "notes": ["The barrier is the least energy, above the lowest form of one isolated interstitial, at which the hops that were found join into an endless path. The energy to make the interstitial, its binding to other defects, and zero-point motion are left out.", "The supercell has 80 atoms and repeats every 14.4 Å, with the crystal's lattice held. The interstitial is made by adding Na⁺, against a uniform background charge, so no polaron goes with it.", "The potential's own figures, the hops' lengths and the size corrections come from structures that the learned potential PET-OMat relaxed and DFT didn't. The potential was trained on PBE, and has no notion of charge.", "Each energy has its own size correction, for the strain between the defect and its periodic copies, which the potential finds in a cell of 320 atoms.", "The limiting hop is that of DFT's path, and needn't be the one that sets the potential's own barrier.", "The search follows a limited number of forms and hops, and can miss a lower path.", "Fixed settings of the search for hops, unless a run says otherwise: BFGS relaxes the defect's forms to 0.015 eV/Å or for 150 steps, whichever comes first. Each hop is first relaxed halfway along, in up to 5 of the roomiest ways past the atoms in between. Only hops that may bear on a barrier, and a few more, get a band, by one of those ways. Another way gets one only if its middle lies below that band's top, so a lower way can be missed. A band starts with 5 to 9 images between its ends, and has springs of 1 eV/Å² and the improved tangent. FIRE moves it to 0.3 eV/Å or for 25 steps, and then, with its top image climbing and looser limits for the others, to 0.04 eV/Å or for 80 steps. A band that passes a resting place is split there. A top image that hasn't settled is then moved on its own, by BFGS. A hop is given up if its ends relax to other places, if over 0.12 eV/Å is left on its top image, or if an atom jumps over 2.2 Å between images. In a larger cell BFGS relaxes each form and saddle to 0.01 eV/Å or for 110 steps, with a saddle kept from moving along its unstable mode, or along its band if none is found. It counts as lost there if its fastest atom's distance to one of its 4 nearest neighbours changes by over 0.3 Å. Any band still running 120 minutes into the search is stopped, and so is any relaxation at 180 minutes.", "Fixed settings of the denser bands in PET-OMat: up to 12 hops that still have no saddle, and may decide the easiest path or the barrier that was asked for, get such bands from two starts, and keep the lower. Those have 7 to 35 images between their ends, whatever number the run has set, and springs of 5 eV/Å². FIRE moves them whole for up to 250 steps, and only then do their top images climb, by BFGS. They are given up 220 minutes into the search, and in this potential the search's other two limits on time are 180 minutes longer than usual.", "Fixed settings of DFT's correction of a hop: it takes up to 10 quasi-Newton steps, which start from the potential's force constants and move no atom over 0.2 Å. They end once the next is predicted to change the energy by under 0.02 eV, or 0.06 after the last that is allowed, and that change is added. A saddle whose first forces reach 0.15 eV/Å (rms) is also tested by a step off it, if any step is left.", "The remaining notes are on the crystal's structure and ground state.", "In our tests on five chlorides and bromides, the gap in r²SCAN with a U was up to 1.5 eV too narrow.", "r²SCAN+U+rVV10 can choose the wrong magnetic order, or give one to a crystal that really has none.", "With a U, an order of the d orbitals can distort a crystal far more than it really does."], "caution": "Some of these results are doubtful; see the notes after them.", "values": {"barrier_eV": 0.45, "path_crosses_the_crystal": "in the (110) plane", "hops_calculated_in_DFT": [{"between": "form C and form B", "length_Å": 3.61, "direction": "along ⟨1 −1 1⟩", "saddle_above_the_lowest_form_eV": 0.45}, {"between": "form C and form A", "length_Å": 3.61, "direction": "along ⟨1 −1 1⟩", "saddle_above_the_lowest_form_eV": 0.45}, {"between": "form D and form A", "length_Å": 3.6, "direction": "along ⟨111⟩", "saddle_above_the_lowest_form_eV": 0.47}, {"between": "form D and form C", "length_Å": 3.6, "direction": "along a", "saddle_above_the_lowest_form_eV": 0.48}, {"between": "form D and form B", "length_Å": 3.61, "direction": "along ⟨111⟩", "saddle_above_the_lowest_form_eV": 0.48}, {"between": "form D and form C", "length_Å": 3.62, "direction": "along b", "saddle_above_the_lowest_form_eV": 0.53}], "energy_above_the_lowest_form_eV": {"form D": 0.0, "form C": 0.01, "form B": 0.03, "form A": 0.07}, "neighbours_of_the_moving_ion": {"at_the_limiting_saddle": "3 Cl at 2.42 to 2.75 Å and 1 Cs at 2.76 Å", "nearest_other_atom_there": "Cl at 2.91 Å", "nearest_Cl_there_had_they_not_moved": "1.79 to 2.95 Å"}, "size_correction_in_the_barrier_eV": -0.1, "by_the_learned_potential_alone": {"barrier_eV": 0.43, "energies_along_the_limiting_hop_without_size_correction_eV": [0.01, 0.1, 0.33, 0.5, 0.55, 0.47, 0.28, 0.08, 0.0], "limiting_hop_bows_by_Å": 0.4}}, "structure": {"cell": {"a": 7.197, "b": 7.238, "c": 10.266}, "sites": [["Cs", "4i", 0, 0, 0.2503], ["Na", "2b", 0, 0.5, 0.5], ["Co", "2d", 0.5, 0, 0.5], ["Cl", "4j", 0.5, 0, 0.2659], ["Cl", "8n", 0.2311, 0.2677, 0]], "relaxed_in": "r²SCAN+U+rVV10 (U = 2.3 eV on Co)", "starting_structure": "a calculated one from the Alexandria database"}, "ground_state": {"method": "r²SCAN+U+rVV10", "program": "dft", "energy_above_hull_meV_per_atom": 31, "magnetic_order": "antiferromagnetic"}, "notes_on_the_results": {"notes": ["Those differ slightly, which adds to the error of any difference between the runs, and can by itself fail a check.", "As the potential relaxes it, without DFT, the interstitial can rest in several forms. Form A is at (0.00, 0.00, 0.50), with 4 Cl at 2.59 Å and 2 Cs at 3.13 Å. Form B, which is 0.01 eV higher, is at (0.00, 0.00, 0.00), with 4 Cl at 2.59 Å and 2 Cs at 3.12 Å. Form C, which is 0.01 eV higher, is at (0.25, 0.75, 0.25), with 4 Cl at 2.59 Å and 2 Cs at 3.11 Å. Form D, which is 0.01 eV higher, is at (0.25, 0.25, 0.25), with 4 Cl at 2.59 Å and 2 Cs at 3.11 Å.", "The supercell's net moment is 0.0 μB with the interstitial at rest, and 0.0 at the saddle. Each was started from one pattern of spins, and other states of the spins or orbitals, which weren't searched, could shift the barrier.", "On the potential's interstitial and saddle, r²SCAN+U+rVV10 found forces of 0.09 eV/Å (rms). Relaxing them in r²SCAN+U+rVV10 moved atoms by up to 0.13 Å. That took 1 step for the interstitial and 2 steps for the saddle.", "Of 31 candidate hops, the potential has a finished band for 11. The search dropped 9 of the 31 beforehand, for lying over about 5 eV halfway or for sliding to another resting place. With no correction for the cell's size, it has the limiting hop's top at 0.55 eV. The lowest hops that this calculation left to the potential are one from form C to form A, in which 2 atoms move together, by 3.61 and 3.61 Å, with its top at 0.74 eV; one from form D to form A, in which 2 atoms move together, by 3.62 and 3.61 Å, at 0.74 eV; one from form D to form B, in which 2 atoms move together, by 3.62 and 3.59 Å, at 0.75 eV. Those with no finished band include one from form D to form C, in which 2 atoms move, by 3.62 and 3.61 Å, whose roughly relaxed middle lies at 0.80 eV.", "Joining hops into one network in all three directions takes 0.47 eV, by a calculation that rests partly on structures which only the potential relaxed.", "To the potential this lattice is squeezed, with a mean pressure of 0.7 GPa, which can shift its own values. PET-OMat takes no spins as input, and learned mostly from parallel ones.", "In the supercell the potential has 0.54 eV for the saddle that limits its own easiest path, and on the same structures, with no atom moved, a second potential, MACE-MPA-0, has 0.41 eV.", "The remaining notes are on the crystal's structure and ground state.", "The crystal's structure is within 0.1 Å of space group Fm-3m.", "The crystal's relaxation began in space group Fm-3m with 10 atoms in the primitive cell, and didn't keep that symmetry."]}, "run_times": {"this_property": ["The learned potential PET-OMat, relaxations and nudged elastic bands for an interstitial's hops, then single points of the smaller cell in MACE-MPA-0 (81 atoms, at least 11 paths, minima and saddles relaxed again with 321 atoms): 5.9 min on 16 vCPUs (Intel Xeon).", "The learned potential PET-OMat, finite-difference Hessian to precondition DFT's steps, 10 runs (81 atoms): 42 to 80 s each on 4 vCPUs, summing to 11 min.", "r²SCAN+U+rVV10 single point, 23 runs (81 atoms, 1 k-point, spin-polarised, charged cell): 28 s to 7.3 min each on 16 vCPUs, summing to 57 min.", "r²SCAN+U+rVV10 single point (81 atoms, 1 k-point, spin-polarised, charged cell): 27 min on 16 vCPUs (Intel Xeon).", "Together these used 25 vCPU-hours."]}}